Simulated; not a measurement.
{"material": "amorphous Zn₇₄In₁₃W₁₃ oxide", "nominal_atomic_percent": {"In": 5.59, "O": 56.99, "W": 5.59, "Zn": 31.83}, "how_its_cells_were_made": "The learned potential PET-MAD-S 1.6 cooled 6 melts of about 100 atoms (starting temperature 2200 to 2500 K) at 49 to 56 K/ps, with its pressure corrected to DFT's, to 45% of their starting temperature, and then to 300 K in a few ps. VASP, in r²SCAN+rVV10 without spin, then relaxed each glass's atoms and volume at 0 K. Springs kept the hot anions from pairing. So fast a quench leaves more disorder than a real glass has, and the composition may really crystallise or unmix.", "cell": "Number 6 of 6. One cell's values scatter about the glass's.", "atoms_in_the_cell": {"In": 6, "O": 56, "W": 5, "Zn": 32}, "structure": {"method": "A learned potential's quench, last relaxed in r²SCAN+rVV10 by our DFT code.", "cubic_cell_side_angstrom": 10.88, "positions_angstrom": {"In": [[9.09, 5.55, 4.52], [5.33, 5.17, 4.22], [4.99, 0.93, 8.12], [3.92, 0.52, 4.35], [10.5, 4.33, 8.92], [7.2, 6.74, 10.0]], "O": [[10.76, 6.33, 8.25], [3.01, 6.36, 0.71], [9.17, 4.42, 2.6], [1.65, 4.59, 9.75], [6.46, 10.39, 7.55], [2.04, 10.77, 3.63], [3.54, 2.32, 8.31], [7.46, 0.83, 4.61], [3.94, 1.53, 2.47], [4.98, 0.34, 10.24], [7.96, 6.25, 1.07], [8.79, 4.33, 6.19], [8.35, 8.08, 8.86], [9.44, 7.39, 5.84], [3.36, 4.88, 3.08], [2.1, 7.79, 3.1], [2.78, 2.27, 5.0], [3.99, 9.28, 1.33], [9.53, 1.26, 1.82], [5.39, 4.77, 6.28], [4.02, 6.62, 5.18], [6.73, 2.25, 7.79], [5.74, 4.2, 2.37], [10.24, 10.04, 4.43], [7.77, 8.88, 2.99], [2.51, 6.51, 7.34], [6.91, 2.69, 0.47], [9.2, 0.11, 7.34], [1.56, 10.14, 0.72], [9.53, 2.54, 9.32], [0.77, 5.38, 1.87], [9.86, 4.85, 0.01], [0.71, 0.82, 9.76], [0.46, 5.36, 5.01], [1.87, 8.14, 10.12], [1.07, 0.58, 6.67], [0.56, 3.17, 7.39], [5.6, 5.73, 0.01], [7.75, 5.4, 8.51], [8.17, 0.34, 10.24], [4.99, 9.48, 4.39], [0.13, 9.37, 8.66], [7.14, 6.13, 4.18], [4.04, 0.0, 6.39], [1.2, 8.68, 6.01], [6.3, 8.61, 10.71], [5.24, 7.71, 7.42], [1.35, 2.57, 1.9], [10.44, 2.24, 4.38], [2.92, 10.25, 8.72], [4.45, 5.29, 8.58], [9.82, 6.95, 3.03], [5.07, 6.83, 2.47], [6.27, 10.87, 1.85], [10.4, 7.55, 0.44], [3.78, 3.77, 0.52]], "W": [[10.01, 6.08, 1.38], [1.47, 10.0, 9.72], [5.41, 9.96, 0.55], [4.41, 5.47, 1.29], [4.31, 6.23, 7.05]], "Zn": [[0.62, 6.81, 6.37], [10.48, 9.85, 6.46], [5.36, 9.34, 6.36], [8.05, 10.0, 8.73], [10.58, 3.61, 5.75], [7.62, 2.21, 9.52], [10.17, 7.79, 9.42], [7.06, 7.21, 2.56], [2.78, 3.07, 3.25], [3.96, 7.98, 3.71], [8.67, 6.63, 7.37], [1.07, 9.11, 4.05], [7.61, 0.9, 6.52], [7.54, 4.24, 1.53], [2.08, 0.73, 1.83], [7.75, 1.03, 1.17], [9.97, 1.18, 10.76], [7.08, 4.11, 7.17], [2.27, 2.3, 6.92], [2.38, 9.97, 6.79], [1.83, 6.45, 9.22], [6.71, 10.18, 3.78], [5.17, 2.5, 1.35], [10.39, 2.93, 2.52], [9.24, 0.74, 3.83], [1.66, 4.05, 0.69], [3.47, 3.83, 9.4], [9.12, 8.46, 4.22], [2.19, 8.17, 1.19], [1.69, 5.89, 3.6], [10.56, 1.42, 7.95], [1.02, 1.1, 4.79]]}}, "density": {"method": "The volume that VASP's r²SCAN+rVV10 gave after the learned potential's quench.", "known_error": "It was 4% from the measured density (root mean square) in 45 oxide glasses and dense films.", "g_per_cm3": 5.93}, "thermal_conductivity": {"method": "Calculated by the harmonic theory of Allen and Feldman, in r²SCAN+rVV10 without spin, by our plane-wave PAW DFT code. That relaxed the cell's atoms again at its volume, to 0.003 eV/Å, and found its force constants by perturbation theory, at 500 eV and Γ. They were interpolated to 4×4×4 wavevectors, with the long-ranged forces of the Born charges. A mode's diffusivity sums its couplings to the others by the heat flux, and we gave that sum's delta function a Gaussian's standard deviation of 0.93 meV, which is four spacings of the lower half of the modes. The modes have Bose–Einstein statistics, and the structure is frozen at every temperature. Anharmonicity, the long free paths of sound waves, any electrons' heat and a film's interfaces are left out.", "known_error": "It usually reads low, and it failed its check on films. For about 55 bulk oxide glasses at room temperature, it gave a median 0.8 of the measured value, and 0.65 to 1.1 for eight in ten. About a quarter of those were measured as diffusivities, which we multiplied by our own heat capacities. For 19 oxide and nitride films the median was 0.8 too, but that range was 0.5 to 1.6, and it predicted the changes between one laboratory's films no better than assuming none. In–Zn and In–Ga–Zn oxides read 0.45 to 0.75, and no oxide of Hf or Zr could be checked. Other temperatures are nearly unchecked, and the cold values can be much lower still, as Si₃N₄'s was at 100 K.", "at_300_k_w_per_m_k": 0.637, "along_x_y_and_z_at_300_k_w_per_m_k": [0.622, 0.586, 0.703], "by_temperature_w_per_m_k": {"100 K": 0.385, "150 K": 0.49, "200 K": 0.559, "250 K": 0.605, "300 K": 0.637, "400 K": 0.675, "500 K": 0.696, "600 K": 0.708}}, "dielectric_response": {"method": "Perturbation theory in r²SCAN+rVV10 by our DFT code, on a shifted 2×2×2 mesh, with the ions' part from the harmonic modes at Γ. One soft mode can dominate that part in a cell.", "known_error": "These weren't themselves checked against measurements. In 356 oxide cells both constants were a median 2% above those of a method in VASP, whose static constant erred by about 25% against measured oxides. That one was 1.6 to 1.8 times too high for five of nine films with much La or Zr, and only 0.4 to 0.6 of the four highest measured constants, those of Nb₂O₅, SrTa₂O₆, LaLuO₃ and a bismuth borate.", "electronic_dielectric_constant": 4.1, "static_dielectric_constant": 12.7, "mean_born_charges_e": {"In": 3.27, "O": -2.05, "W": 5.4, "Zn": 2.13}}, "run_times": ["r²SCAN+rVV10 relaxation, perturbation theory with a field and Allen–Feldman sums in our DFT code (99 atoms): 607 s on 16 vCPUs (AMD EPYC)."]}